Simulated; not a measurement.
{"formula": "FeCr2S4", "space_group": "Fd-3m", "property": "relaxed structure and ground state", "method": {"name": "revPBE", "program": "dft", "in_general": "The crystal is relaxed with density functional theory in a plane-wave PAW code, using revPBE, a GGA functional, with spin. DFT starts from a learned potential's guess (PET-MAD or PET-OMat) where that lies near the starting structure, and from the starting structure too where the guess goes far. A few collinear magnetic orders are tried wherever a moment survives, and the relaxation keeps the starting symmetry unless such an order lowers it. All this is at 0 K, for perfectly ordered crystals, without zero-point energy, spin–orbit coupling, a Hubbard U or long-range dispersion forces.", "caveats": ["The ground state's runs didn't search the filling of the open d or f shell, so a state of lower energy, perhaps with a gap, may have been missed."]}, "values": {"volume_Å3_per_atom": 17.85, "density_g_per_cm3": 3.83, "formation_energy_eV_per_atom": -0.595, "band_gap_eV": 0.0, "magnetic_order": "ferrimagnetic", "net_spin_moment_μB_per_formula_unit": 2.0, "largest_atomic_spin_moment_μB": 3.04}, "structure": {"origin_choice": 2, "cell": {"a": 9.998}, "sites": [["Fe", "8a", 0.125, 0.125, 0.125], ["Cr", "16d", 0.5, 0.5, 0.5], ["S", "32e", 0.2584, 0.2584, 0.2584]], "relaxed_in": "revPBE", "starting_structure": "a measured one from the Crystallography Open Database", "before_relaxation": {"space_group": "Fd-3m", "origin_choice": 2, "cell": {"a": 9.998}, "sites": [["Fe", "8a", 0.125, 0.125, 0.125], ["Cr", "16d", 0.5, 0.5, 0.5], ["S", "32e", 0.258, 0.258, 0.258]]}}, "measured": ["Measured at an unlisted temperature: a = 9.998 Å (Riedel et al., Journal of Solid State Chemistry, 1981; COD 9012149). The relaxed volume is the same. In the measured cell, the relaxed fractional coordinates put every atom within 0.01 Å of its measured place."], "notes_on_the_results": {"notes": ["Relaxed FeCr₂S₄: space group Fd-3m, 14 atoms in the primitive cell, 17.85 Å³ per atom, 3.83 g/cm³", "Neighbours: Fe has 4 S at 2.31 Å [FeS₄ tetrahedron]. Cr has 6 S at 2.42 Å [CrS₆ octahedron, angles 86 to 94°]. S has 1 Fe at 2.31 Å and 3 Cr at 2.42 Å. The shortest Cr–Cr distance is 3.53 Å.", "Formation energy: −0.595 eV per atom, from ferromagnetic bcc Fe (space group Im-3m), antiferromagnetic bcc Cr (space group Im-3m) and orthorhombic S₈ (space group Fddd).", "Magnetism: ferrimagnetic, with a net moment of 2.00 μB per formula unit (μ₀M = 0.187 T). Spins are parallel out to 3.53 Å, and opposed in all of the Cr–Fe pairs at 4.15 Å and in none of the Fe–Fe pairs at 4.33 Å. The moments within atomic spheres, whose radii are about 0.4 of each atom's shortest bond and so grow with it, are Fe −3.04, Cr 2.62, S −0.11 μB.", "This is the lowest state found from 18 collinear starts. On the structure relaxed from parallel spins, rougher runs with fewer k-points give the states these energies in meV per Fe or Cr atom, by the share of pairs that are opposed: this order (none of Cr–Cr at 3.57 Å, all of Cr–Fe at 4.18 Å and none of Fe–Fe at 4.37 Å), −113; half of Cr–Cr at 3.57 Å, 3/4 of Cr–Fe at 4.18 Å and none of Fe–Fe at 4.37 Å, −79; none of Cr–Cr at 3.57 Å, half of Cr–Fe at 4.18 Å and all of Fe–Fe at 4.37 Å, −67; parallel, 0. With each relaxed and with the full k-points, this state lies 121 meV per Fe or Cr atom below parallel spins. The list leaves out further states, from −59 up.", "The Fe ions lie on a symmetry axis with their d level partly filled. Uniform strains that split it led to no clearly lower state, but no run started from a Jahn–Teller distortion that alternates from ion to ion. So revPBE could have missed a gap that needs such a distortion, or an order of the orbitals or charges.", "Band gap (revPBE): none, so it is a metal. The density of states at the Fermi level, averaged over about 0.1 eV, is 0.54 per eV per atom. Its spin polarisation is 100%, in favour of the majority spin. It is a half-metal: the minority spin has a gap of 0.53 eV, with the Fermi level 0.20 eV above the gap's lower edge."]}, "run_times": {"this_calculation": ["revPBE single point, 22 runs (14 atoms): from 6 s (4×4×4 k-mesh, spin-polarised) to 34 s (4×4×4 k-mesh, spin-polarised, light settings) on 4 vCPUs (AMD EPYC), summing to 5.0 min.", "revPBE single point (28 atoms, 64 k-points, spin-polarised, light settings): 23 s on 16 vCPUs (AMD EPYC).", "revPBE relaxation, 2 runs (14 atoms, 6×6×6 k-mesh, spin-polarised): 7 s (6 steps) and 7 s (5 steps) on 16 vCPUs (AMD EPYC).", "revPBE single point with band energies (14 atoms, 7×7×7 k-mesh, bands at 45 k-points, spin-polarised): 39 s on 16 vCPUs (Intel Xeon).", "revPBE single point with band energies (14 atoms, 7×7×7 k-mesh, bands at 2 k-points, spin-polarised): 18 s on 4 vCPUs (AMD EPYC).", "Together these used 42 vCPU-minutes."]}}